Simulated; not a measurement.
{"formula": "Ca6GaN5", "space_group": "P6_3/mcm", "property": "electronic permittivity and Born charges", "method": {"name": "HSE06 perturbation theory, with the ions held, on the structure from r²SCAN", "program": "dft", "known_error": "In our tests of HSE06 on 19 crystals without moments, the electronic permittivity was typically 2% from the measured one, and at worst 35% too low."}, "notes": ["The indices and the reflectance, at normal incidence, hold well below the gap and above the vibrations, and the polarisability is by Clausius and Mossotti's relation. A single permittivity is a mean over directions, and the single index and the reflectance follow from the mean electronic permittivity. The principal indices are listed lowest first, and the birefringence is their spread.", "Tensors have x along a and y in the plane of a and b, and a Born tensor is that of the atom at its site's listed position, with a row for each direction of the field. An element's sites are numbered in the structure's order.", "The structure's stability wasn't tested in HSE06."], "caution": "Some of these results are doubtful; see the notes after them.", "structure": {"cell": {"a": 6.287, "c": 12.131}, "sites": [["Ca", "12k", 0.4099, 0, 0.1228], ["Ga", "2a", 0, 0, 0.25], ["N", "4d", "1/3", "2/3", 0], ["N", "6g", 0.7036, 0, 0.25]], "relaxed_in": "r²SCAN", "starting_structure": "a calculated one from the Materials Project"}, "values": {"electronic_permittivity": 4.74, "refractive_index": 2.18, "principal_refractive_indices": [2.108, 2.212, 2.212], "birefringence": 0.104, "reflectance_below_the_gap": 0.137, "electronic_polarisability_Å3_per_formula_unit": 27.5, "electronic_permittivity_tensor": [[4.89, 0, 0], [0, 4.89, 0], [0, 0, 4.44]], "born_charges_e": [{"site": "Ca", "mean": 2.03, "tensor": [[1.75, 0, -0.08], [0, 2.17, 0], [-0.21, 0, 2.16]]}, {"site": "Ga", "mean": 1.64, "tensor": [[2.62, 0, 0], [0, 2.62, 0], [0, 0, -0.31]]}, {"site": "N1", "mean": -2.88, "tensor": [[-2.77, 0, 0], [0, -2.77, 0], [0, 0, -3.1]]}, {"site": "N2", "mean": -2.68, "tensor": [[-3.33, 0, 0], [0, -2.56, 0], [0, 0, -2.15]]}]}, "ground_state": {"method": "r²SCAN", "program": "dft", "energy_above_hull_meV_per_atom": 0, "magnetic_order": "none"}, "notes_on_the_results": {"notes": ["Where the gap without exact exchange is narrow or closed, as it is here, HSE06's electronic permittivity can be far off.", "The remaining notes are on the crystal's structure and ground state.", "At its size, the gap in r²SCAN is typically 20 to 40% too narrow, by our tests, and can be under half the real one."]}, "run_times": {"this_property": ["HSE06 single point (24 atoms, 32 k-points): 47 s on 16 vCPUs (AMD EPYC).", "HSE06 DFPT permittivity and Born charges with their ground state (24 atoms, 32 k-points, 144-point k-mesh for the field's response in a reduced basis, 4-point k-mesh for the exact exchange in that response): 32 min on 32 vCPUs (AMD EPYC).", "Together these used 17 vCPU-hours."]}}